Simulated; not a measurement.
{"formula": "Y6SnBi2Te3", "space_group": "C2/m", "property": "electric field gradients and quadrupole couplings", "method": {"name": "r²SCAN+rVV10", "program": "dft", "known_error": "In our tests on 74 crystals, 83 quadrupole couplings of various elements lay typically 10% from the measured ones, and within 25% four times in five, though small ones can be far off."}, "notes": ["The gradients are for atoms at rest. Vzz is the tensor's principal value of largest size. A coupling is the size of eQVzz/h, for the isotope's tabulated quadrupole moment Q (Stone, IAEA, INDC(NDS)-0833, 2021, and for Bi arXiv:2503.19488). A site's number counts its element's sites in the structure's order. The gradients are calculated with harder PAW data than usual, which can change the gradients at elements other than Bi by about a tenth.", "Spin–orbit coupling is left out, which can move the gradients at and beside Sn, Bi and Te. In our tests it moved some heavy elements' by next to nothing, and Bi's in Bi₂Se₃ by over half."], "caution": "Some of these results are doubtful; see the notes after them.", "values": {"sites": {"Y1": {"Vzz_1e21_V_per_m2": -1.72, "asymmetry": 0.14}, "Y2": {"Vzz_1e21_V_per_m2": 0.2, "asymmetry": 0.1}, "Y3": {"Vzz_1e21_V_per_m2": 1.76, "asymmetry": 0.44}, "Sn": {"Vzz_1e21_V_per_m2": 1.43, "asymmetry": 0.01}, "Bi": {"Vzz_1e21_V_per_m2": 3.88, "asymmetry": 0.09, "Vzz_axis": "at 55° to its shortest bond (to Y)", "isotope": "209Bi", "quadrupole_coupling_size_MHz": 39.6, "highest_NQR_line_MHz": 6.6}, "Te1": {"Vzz_1e21_V_per_m2": -2.93, "asymmetry": 0.22}, "Te2": {"Vzz_1e21_V_per_m2": -2.67, "asymmetry": 0.15}}}, "structure": {"cell": {"a": 19.146, "b": 4.397, "c": 8.782, "beta": 103.07}, "sites": [["Y", "4i", 0.1613, 0, 0.0828], ["Y", "4i", 0.1672, 0, 0.5808], ["Y", "4i", 0.5001, 0, 0.238], ["Sn", "2a", 0, 0, 0], ["Bi", "4i", 0.3332, 0, 0.6661], ["Te", "2c", 0, 0, 0.5], ["Te", "4i", 0.3313, 0, 0.1664]], "relaxed_in": "r²SCAN+rVV10", "starting_structure": "a calculated one from the Alexandria database"}, "ground_state": {"method": "r²SCAN+rVV10", "program": "dft", "energy_above_hull_meV_per_atom": 9, "magnetic_order": "none"}, "notes_on_the_results": {"notes": ["At Bi, a coarser mesh of k-points changes the gradient by 7%.", "By Löwdin's projections, Bi's p orbital along the axis of Vzz holds 1.34 electrons, and the two across it 1.32 each on average. These counts move charge from anions to cations, so they compare only between sites with like neighbours, and to about 0.03 electron. In our tests an imbalance of under 0.2 electron followed the gradient poorly.", "At Y1, Y2, Y3, Sn, Te1 and Te2, a coarser mesh of k-points may change the gradient by up to a quarter, or by 0.04 × 10²¹ V/m² where it is small."]}, "run_times": {"this_property": ["r²SCAN+rVV10 single point with electric field gradients, 2 runs (12 atoms, 800 eV cutoff): 45 s (288 k-points) and 77 s (600 k-points) on 16 vCPUs (AMD EPYC).", "r²SCAN+rVV10 single point (12 atoms, 288 k-points): 26 s on 16 vCPUs (AMD EPYC).", "Together these used 39 vCPU-minutes."]}}